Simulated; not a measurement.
{"material": "amorphous SiO₂/largely crystalline HfO₂ with an oxide layer of 50% B and 50% Mg", "family": "dipole layers between amorphous silica and largely crystalline hafnia", "design": {"dopant": "Mg", "codopant": "B", "share": 50}, "added_cations_1e14_per_cm2": {"B": 3.63, "Mg": 3.63}, "method": "Learned potentials made this structure. NEP89 quenched the two films, and PET-MAD relaxed them, and then, with every mass set to 25 u, melted the middle of the stack at 5000 K, held it at 3200 K for 4.5 ps, cooled it to 1400 K in 9 ps and then to 100 K, and relaxed it. r²SCAN at 500 eV (PAW, Γ point, dipole correction) then relaxed it for up to 12 steps, towards 0.12 eV/Å. Atoms tagged 0 stayed where the potentials put them, and those tagged 2 moved as one body. The undoped stacks' and crystalline oxides' values were calculated beforehand in the DFT code, with the same PAW files. A threshold shift is the vacuum step of a blank, which is the same stack with a layer of HfO₂, less this stack's.", "check_against_measurements": "This method missed its check: for six elements, differences between mean shifts were 0.32 V off, where 0.25 was allowed and predicting no change gives 0.44. That supports a large change's direction, and not its size. The other quantities are unchecked.", "limits": "There is no silicon channel, gate metal or fixed charge, and the layer was put at the interface by hand. The potentials have no explicit long-range electrostatics. PET-MAD's energies favour large dipoles more than r²SCAN's do, so it probably exaggerates differences between layers. The slab's free faces can set its gap. The melt's height is fixed by an assumed volume for each oxide, which the added thickness mostly repeats.", "note": "This is one small glass. Its step scatters from glass to glass by 0.6 to 1.2 V, depending on the layer, so only the mean of many is a prediction. A state's shares are as the DFT code divides it among the atoms, and another division would give other shares.", "zero_of_the_shifts": "The blank only adds HfO₂ to HfO₂, which should shift nothing, yet its vacuum step lies 0.26 ± 0.05 V from that of the stack with no layer, for an unknown cause. So the zero of these shifts is unsure by about that much, and those from the blank were mostly more negative than the measured ones. This layer's mean shift is negative from the blank and positive from the stack with no layer, so the calculation doesn't show which way it moves a threshold.", "threshold_shift_of_all_cells_V": {"mean": -0.23, "standard_error": 0.079, "cells": 127, "mean_from_the_stack_with_no_layer": 0.039}, "r2SCAN": {"vacuum_step_hafnia_less_silica_eV": -0.951, "slab_gap_eV": 3.711, "highest_filled_state_shares": {"O": 0.95, "Si": 0.02, "Hf": 0.01, "Mg": 0.02, "B": 0.0}, "lowest_empty_state_shares": {"O": 0.38, "Si": 0.01, "Hf": 0.61, "Mg": 0.0, "B": 0.0}, "threshold_shift_V": 0.404, "largest_force_left_eV_per_angstrom": 0.074, "dopants": {"B": {"effective_coordination_number": 2.97, "oxygen_bond_angstrom": 1.371, "share_of_its_oxygens_on_Si": 0.27, "share_of_its_oxygens_on_Hf": 0.55}, "Mg": {"effective_coordination_number": 4.31, "oxygen_bond_angstrom": 2.017, "share_of_its_oxygens_on_Si": 0.6, "share_of_its_oxygens_on_Hf": 0.47}}, "Si_O_Si_bridges": 41, "oxygens_on_one_Si": 14, "O_O_bonds": 0}, "structure_from_the_learned_potentials": {"cell_angstrom": [10.5, 10.5, 28.0], "elements": "O O Si Si O O O O O Si O O O Si Si Si O O Si O Si O O Si O Si O Si O O O O O O O Si Si O Si O Si Si Si O O O Si Si O Si O O O O Si O O Si O O O O O O Si O O O O O Si O Hf O O O O Hf Hf Hf O O O O O Hf O Hf O Hf O O O O Hf Hf O O Hf O O O Hf Hf Hf O O O O Hf O O Hf O O Hf Hf O O O O O O O O Hf O Hf O O O O Hf O O O Hf Hf O Hf O O Hf O O O O Mg B Mg O O O Mg B O O B B O Mg O", "tags": "010111000101001111101011001110110110000000100001010000011011101101010011221212221111212121112222121211121222112221121122122111121112122122211212111111111111111111", "positions_angstrom": [[4.548, 9.423, 6.152], [9.814, 3.381, 9.278], [1.286, 8.733, 8.761], [0.355, 2.182, 9.715], [4.413, 1.19, 13.617], [3.591, 0.28, 10.132], [8.358, 1.677, 8.323], [8.595, 7.397, 7.616], [8.01, 4.345, 7.428], [4.503, 6.119, 10.134], [7.079, 8.586, 5.663], [10.293, 0.869, 10.516], [4.397, 6.359, 8.539], [4.321, 5.8, 7.043], [7.56, 6.222, 11.111], [2.564, 10.158, 11.209], [9.045, 9.076, 9.755], [8.392, 3.964, 15.538], [4.858, 9.407, 16.046], [0.946, 1.65, 8.305], [9.341, 7.571, 9.065], [2.76, 8.645, 8.074], [5.938, 1.334, 9.563], [3.23, 0.125, 13.832], [8.089, 6.135, 5.436], [7.242, 4.876, 6.083], [5.846, 0.167, 15.965], [4.334, 1.611, 9.618], [3.302, 9.232, 12.405], [6.336, 0.711, 5.181], [6.086, 5.942, 10.481], [4.041, 7.427, 10.94], [6.229, 2.314, 7.22], [4.184, 6.914, 13.587], [6.487, 2.321, 17.035], [0.662, 1.818, 6.694], [0.393, 9.435, 6.087], [3.767, 2.085, 8.154], [6.037, 2.273, 5.622], [2.039, 2.406, 6.118], [8.977, 3.139, 7.892], [6.831, 1.205, 8.22], [9.364, 10.091, 11.053], [0.237, 0.528, 5.788], [6.647, 10.227, 7.6], [4.456, 2.57, 5.482], [3.451, 2.866, 6.737], [8.446, 1.306, 13.368], [1.895, 8.942, 5.645], [2.825, 3.609, 11.265], [9.952, 2.892, 6.609], [6.951, 3.549, 5.111], [3.434, 4.455, 7.019], [9.718, 8.455, 5.493], [8.378, 7.651, 6.028], [4.201, 2.644, 10.908], [1.606, 2.908, 10.437], [3.227, 8.516, 6.5], [8.267, 0.37, 11.964], [3.454, 4.957, 10.589], [2.112, 0.662, 12.412], [3.613, 6.975, 6.172], [3.947, 9.374, 14.753], [7.801, 5.006, 12.142], [6.135, 9.835, 6.102], [8.68, 6.37, 9.933], [0.512, 7.299, 8.938], [5.697, 8.182, 16.717], [0.296, 9.447, 7.7], [5.799, 5.492, 6.477], [3.28, 7.529, 12.371], [1.519, 9.36, 10.257], [1.502, 0.159, 21.36], [5.337, 8.913, 20.88], [9.059, 6.119, 17.83], [0.134, 0.163, 22.832], [1.23, 6.988, 19.176], [9.339, 1.909, 22.46], [1.501, 7.159, 21.358], [9.339, 8.907, 22.462], [3.571, 1.524, 17.825], [9.238, 3.732, 19.266], [6.07, 0.122, 19.042], [7.851, 7.613, 11.972], [5.382, 7.162, 22.838], [7.605, 7.182, 17.003], [8.194, 0.159, 22.888], [5.285, 5.436, 18.8], [2.614, 1.909, 21.076], [0.122, 5.297, 18.734], [1.366, 3.576, 19.203], [1.147, 1.992, 17.03], [0.134, 7.162, 22.833], [8.194, 3.66, 22.887], [4.086, 8.908, 22.463], [6.75, 7.159, 21.364], [7.028, 2.064, 13.523], [0.087, 5.415, 20.875], [8.394, 5.388, 13.987], [7.862, 1.909, 21.076], [4.323, 5.615, 15.56], [9.793, 2.18, 13.296], [7.973, 3.728, 17.674], [1.502, 3.659, 21.359], [5.244, 8.745, 18.807], [8.193, 7.158, 22.889], [5.382, 0.161, 22.837], [7.863, 5.41, 21.075], [3.802, 9.456, 17.377], [5.284, 2.016, 18.674], [7.864, 8.908, 21.076], [5.382, 3.661, 22.839], [4.086, 5.409, 22.465], [1.226, 8.884, 17.007], [1.752, 5.335, 17.298], [4.087, 1.908, 22.465], [7.824, 0.352, 16.559], [6.554, 7.261, 19.15], [0.087, 8.914, 20.876], [5.336, 5.414, 20.881], [3.988, 7.062, 18.618], [0.134, 3.66, 22.831], [2.941, 3.66, 22.887], [3.821, 3.332, 15.782], [2.125, 0.624, 14.956], [10.494, 2.046, 18.778], [6.532, 3.657, 19.276], [6.751, 0.158, 21.365], [8.195, 9.076, 17.203], [7.615, 6.727, 15.116], [9.651, 6.924, 13.339], [2.942, 0.159, 22.887], [2.274, 7.305, 17.463], [0.087, 1.914, 20.874], [2.615, 8.91, 21.072], [1.216, 0.404, 19.072], [9.338, 5.409, 22.461], [6.75, 3.66, 21.364], [5.335, 1.914, 20.881], [2.558, 3.431, 17.357], [10.357, 4.937, 14.772], [2.941, 7.159, 22.886], [2.032, 0.174, 17.154], [2.614, 5.41, 21.074], [5.382, 3.929, 14.153], [8.546, 0.404, 14.774], [10.129, 3.909, 17.016], [5.561, 2.029, 15.117], [3.655, 6.546, 14.798], [1.195, 2.114, 13.451], [2.452, 3.574, 12.795], [4.081, 3.883, 18.612], [6.58, 5.299, 17.33], [0.955, 6.479, 14.022], [4.521, 4.314, 15.094], [9.896, 8.954, 12.138], [1.833, 6.957, 12.434], [9.143, 7.861, 12.485], [9.753, 4.225, 15.764], [2.464, 7.012, 15.302], [5.39, 2.605, 12.633], [8.817, 1.614, 17.769]]}, "structure_after_r2SCAN": {"cell_angstrom": [10.5, 10.5, 28.0], "elements": "O O Si Si O O O O O Si O O O Si Si Si O O Si O Si O O Si O Si O Si O O O O O O O Si Si O Si O Si Si Si O O O Si Si O Si O O O O Si O O Si O O O O O O Si O O O O O Si O Hf O O O O Hf Hf Hf O O O O O Hf O Hf O Hf O O O O Hf Hf O O Hf O O O Hf Hf Hf O O O O Hf O O Hf O O Hf Hf O O O O O O O O Hf O Hf O O O O Hf O O O Hf Hf O Hf O O Hf O O O O Mg B Mg O O O Mg B O O B B O Mg O", "tags": "010111000101001111101011001110110110000000100001010000011011101101010011221212221111212121112222121211121222112221121122122111121112122122211212111111111111111111", "positions_angstrom": [[4.548, 9.423, 6.152], [9.813, 3.397, 9.27], [1.286, 8.733, 8.761], [0.362, 2.208, 9.708], [4.486, 1.123, 13.422], [3.61, 0.263, 10.046], [8.358, 1.677, 8.323], [8.595, 7.397, 7.616], [8.01, 4.345, 7.428], [4.515, 6.15, 10.122], [7.079, 8.586, 5.663], [10.308, 0.888, 10.496], [4.397, 6.359, 8.539], [4.321, 5.8, 7.043], [7.575, 6.232, 11.059], [2.549, 10.205, 11.115], [9.056, 9.083, 9.719], [8.454, 3.9, 15.351], [4.894, 9.323, 15.839], [0.946, 1.65, 8.305], [9.353, 7.578, 9.049], [2.76, 8.645, 8.074], [5.945, 1.363, 9.569], [3.283, 0.088, 13.656], [8.089, 6.135, 5.436], [7.242, 4.876, 6.083], [5.863, 0.093, 15.779], [4.335, 1.621, 9.599], [3.262, 9.264, 12.31], [6.336, 0.711, 5.181], [6.089, 5.989, 10.468], [4.046, 7.517, 10.815], [6.229, 2.314, 7.22], [4.218, 6.886, 13.388], [6.522, 2.256, 16.813], [0.662, 1.818, 6.694], [0.393, 9.435, 6.087], [3.767, 2.085, 8.154], [6.037, 2.273, 5.622], [2.039, 2.406, 6.118], [8.977, 3.139, 7.892], [6.831, 1.205, 8.22], [9.384, 10.094, 11.006], [0.237, 0.528, 5.788], [6.647, 10.227, 7.6], [4.456, 2.57, 5.482], [3.451, 2.866, 6.737], [8.486, 1.242, 13.299], [1.895, 8.942, 5.645], [2.819, 3.646, 11.259], [9.952, 2.892, 6.609], [6.951, 3.549, 5.111], [3.434, 4.455, 7.019], [9.718, 8.455, 5.493], [8.378, 7.651, 6.028], [4.174, 2.656, 10.872], [1.619, 2.961, 10.389], [3.227, 8.516, 6.5], [8.252, 0.357, 11.877], [3.485, 4.996, 10.622], [2.136, 0.741, 12.27], [3.613, 6.975, 6.172], [3.968, 9.319, 14.566], [7.843, 4.953, 12.002], [6.135, 9.835, 6.102], [8.696, 6.371, 9.896], [0.512, 7.299, 8.938], [5.716, 8.072, 16.464], [0.296, 9.447, 7.7], [5.799, 5.492, 6.477], [3.275, 7.561, 12.237], [1.483, 9.392, 10.227], [1.546, 0.107, 21.1], [5.381, 8.862, 20.62], [9.122, 6.039, 17.556], [0.178, 0.111, 22.572], [1.273, 6.937, 18.926], [9.383, 1.857, 22.2], [1.546, 7.107, 21.098], [9.383, 8.856, 22.202], [3.618, 1.458, 17.59], [9.286, 3.688, 19.042], [6.132, 0.08, 18.793], [7.873, 7.6, 11.942], [5.426, 7.11, 22.578], [7.644, 7.113, 16.804], [8.238, 0.107, 22.628], [5.313, 5.383, 18.549], [2.658, 1.857, 20.816], [0.18, 5.243, 18.485], [1.423, 3.522, 18.948], [1.199, 1.934, 16.776], [0.179, 7.11, 22.573], [8.238, 3.608, 22.627], [4.13, 8.856, 22.204], [6.795, 7.108, 21.105], [7.082, 2.014, 13.472], [0.131, 5.363, 20.615], [8.455, 5.331, 13.829], [7.906, 1.858, 20.816], [4.332, 5.534, 15.339], [9.83, 2.113, 13.233], [8.017, 3.672, 17.458], [1.546, 3.608, 21.099], [5.321, 8.691, 18.56], [8.237, 7.106, 22.629], [5.426, 0.109, 22.577], [7.907, 5.358, 20.815], [3.844, 9.376, 17.173], [5.318, 1.967, 18.439], [7.909, 8.857, 20.816], [5.427, 3.609, 22.579], [4.13, 5.357, 22.205], [1.277, 8.823, 16.765], [1.816, 5.281, 17.05], [4.131, 1.856, 22.205], [7.812, 0.284, 16.414], [6.608, 7.187, 18.9], [0.132, 8.862, 20.616], [5.38, 5.362, 20.621], [4.041, 7.016, 18.41], [0.178, 3.609, 22.571], [2.986, 3.608, 22.627], [3.903, 3.244, 15.554], [2.185, 0.594, 14.774], [10.538, 2.002, 18.522], [6.574, 3.607, 19.027], [6.795, 0.106, 21.105], [8.145, 9.021, 17.105], [7.666, 6.685, 14.911], [9.721, 6.868, 13.206], [2.986, 0.107, 22.627], [2.336, 7.261, 17.244], [0.131, 1.862, 20.614], [2.659, 8.858, 20.812], [1.258, 0.356, 18.826], [9.382, 5.357, 22.201], [6.794, 3.608, 21.105], [5.38, 1.863, 20.621], [2.604, 3.376, 17.112], [10.431, 4.848, 14.584], [2.985, 7.107, 22.626], [2.084, 0.112, 16.929], [2.658, 5.358, 20.814], [5.379, 3.902, 13.863], [8.59, 0.278, 14.651], [10.206, 3.827, 16.816], [5.577, 1.973, 14.939], [3.691, 6.487, 14.588], [1.232, 2.09, 13.424], [2.392, 3.63, 12.776], [4.127, 3.821, 18.36], [6.618, 5.242, 17.089], [1.016, 6.364, 13.832], [4.548, 4.248, 14.838], [9.908, 8.962, 12.1], [1.836, 6.978, 12.256], [9.177, 7.846, 12.422], [9.822, 4.136, 15.566], [2.509, 6.965, 15.088], [5.514, 2.516, 12.448], [8.844, 1.573, 17.552]]}, "run_times": ["melt and quench of 2 cells with the learned potential PET-MAD, 64 runs (162 atoms): 2,674 to 4,575 s each on 4 vCPUs (AMD EPYC, Intel Xeon).", "r²SCAN relaxation, 128 runs (162 atoms): 99 to 1,332 s each on 16 vCPUs (AMD EPYC, Intel Xeon).", "HSE06 single point, 4 runs (162 atoms): 365 to 832 s each on 16 vCPUs (AMD EPYC, Intel Xeon)."]}